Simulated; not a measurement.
{"formula": "KC6O3NH2Cl2", "space_group": "P-1", "property": "Seebeck coefficient against doping and temperature", "of": {"carriers": "holes"}, "method": {"name": "Boltzmann equation at a constant relaxation time, on HSE06's bands with spin–orbit coupling, as our own script fitted them to its levels and r²SCAN's", "program": "The DFT code and BoltzTraP2 26.3.1", "known_error": "In our only tests with gaps over 1 eV in r²SCAN, on three oxides and TiCoSb, whose gaps reach 2.2 eV, it fell short of all 14 measured coefficients, typically by a third. Our checks add no k-points between the lines that a note describes, so a value can occasionally be off by several times what they show, above all where many bands cross near an edge, as in a supercell."}, "notes": ["Each mass is that of one parabolic band with as many holes and the same conductivity or Seebeck coefficient.", "While one sign of carrier conducts, the coefficient depends on how the relaxation time changes with energy, and not on its length. The second set of values has scattering in proportion to the density of states, which in doped crystals missed measurements by more, nearly always falling short, and sometimes had the wrong sign.", "The highest power factor is sought among the dopings of 10¹⁷ to 10²¹ per cm³ that give the coefficient the carriers' own sign, and leave the Fermi level within 0.5 eV of the gap.", "Doping only moves the Fermi level in the static crystal's bands, which is crude at 10²¹ per cm³. Phonon drag and polarons are left out, and whether the crystal can be so doped or so heated isn't calculated.", "The remaining notes are on the crystal's structure and ground state.", "The gap in r²SCAN+rVV10 is typically 20 to 30% too narrow, by our tests."], "caution": "Some of these results are doubtful; see the notes after them.", "values": {"net_doping_per_cm3": [1e+18, 1e+19, 1e+20, 1e+21], "seebeck_coefficient_microvolt_per_K": {"300 K": [632, 433, 235, 57], "600 K": [690, 492, 293, 100], "900 K": [721, 522, 324, 126]}, "seebeck_coefficient_with_scattering_by_density_of_states_microvolt_per_K": {"300 K": [618, 419, 221, 33], "600 K": [669, 470, 272, 77], "900 K": [700, 502, 303, 106]}, "seebeck_coefficient_by_axis_microvolt_per_K": {"best conducting": {"300 K": [634, 435, 237, 64], "600 K": [697, 498, 301, 112], "900 K": [730, 532, 333, 137]}, "second": {"300 K": [628, 430, 231, 41], "600 K": [674, 475, 276, 68], "900 K": [694, 496, 296, 86]}, "third": {"300 K": [null, null, null, null], "600 K": [null, null, null, null], "900 K": [null, null, null, null]}}, "conductivity_over_relaxation_time_1e18_per_ohm_m_s": {"300 K": [0.012, 0.12, 1.2, 10], "600 K": [0.011, 0.1, 1.0, 8.5], "900 K": [0.0087, 0.087, 0.85, 7.2]}, "conductivity_over_relaxation_time_by_axis_1e18_per_ohm_m_s": {"best conducting": {"300 K": [0.025, 0.25, 2.5, 21], "600 K": [0.022, 0.22, 2.1, 19], "900 K": [0.019, 0.19, 1.9, 16]}, "second": {"300 K": [0.012, 0.12, 1.2, 8.9], "600 K": [0.0096, 0.096, 0.93, 6.7], "900 K": [0.0072, 0.072, 0.7, 5.1]}, "third": {"300 K": [null, null, null, null], "600 K": [null, null, null, null], "900 K": [null, null, null, null]}}, "fermi_level_below_the_valence_band_top_eV": {"300 K": [-0.14, -0.08, -0.01, 0.11], "600 K": [-0.32, -0.2, -0.07, 0.09], "900 K": [-0.51, -0.34, -0.15, 0.06]}, "conductivity_mass_in_electron_masses": {"300 K": [2.3, 2.3, 2.3, 2.8], "600 K": [2.7, 2.7, 2.7, 3.3], "900 K": [3.2, 3.2, 3.3, 3.9]}, "seebeck_mass_in_electron_masses": {"300 K": [2.9, 2.9, 2.8, 1.9], "600 K": [2.3, 2.3, 2.2, 1.8], "900 K": [1.9, 1.9, 1.9, 1.6]}, "highest_power_factor_over_relaxation_time_1e10_W_per_m_K2_s": {"300 K": 7.5, "600 K": 12, "900 K": 14}, "doping_at_that_power_factor_per_cm3": {"300 K": 2e+20, "600 K": 4e+20, "900 K": 5e+20}, "seebeck_coefficient_at_that_power_factor_microvolt_per_K": {"300 K": 173, "600 K": 182, "900 K": 188}, "gap_of_these_bands_eV": 2.19}, "structure": {"cell": {"a": 4.321, "b": 6.66, "c": 14.718, "alpha": 88.63, "beta": 81.11, "gamma": 77.17}, "sites": [["K", "2i", 0.1753, 0.2, 0.4474], ["C", "2i", 0.1415, 0.9765, 0.7765], ["C", "2i", 0.1683, 0.0343, 0.8629], ["C", "2i", 0.2543, 0.0741, 0.693], ["C", "2i", 0.3163, 0.1984, 0.8734], ["C", "2i", 0.4188, 0.2339, 0.7097], ["C", "2i", 0.4423, 0.2959, 0.7987], ["O", "2i", 0.2116, 0.0173, 0.6156], ["O", "2i", 0.2809, 0.5346, 0.3474], ["O", "2i", 0.4221, 0.7211, 0.4452], ["N", "2i", 0.4245, 0.6689, 0.364], ["H", "2i", 0.0773, 0.9535, 0.9222], ["H", "2i", 0.4357, 0.5819, 0.1937], ["Cl", "2i", -0.0301, 0.7699, 0.7631], ["Cl", "2i", 0.3469, 0.272, 0.9832]], "relaxed_in": "r²SCAN+rVV10", "starting_structure": "a measured one from the Crystallography Open Database"}, "ground_state": {"method": "r²SCAN+rVV10", "program": "dft", "energy_above_hull_meV_per_atom": 484, "magnetic_order": "none"}, "notes_on_the_results": {"notes": ["The bands are r²SCAN's, corrected by a fit to HSE06's own levels at 37 k-points. Near the edges the fit misses a point that is left out of it by about 1 meV, on average.", "The bands have a gap of 2.19 eV, against a gap of 1.51 eV in r²SCAN with spin–orbit coupling.", "The sums count the calculated bands' states within 1.2 eV of the band edges, with BoltzTraP2's limit on the Fermi function's argument (fd._FD_XMAX) set to 60. For the second set, our script finds the mean squared velocity at each energy in bins of 0.005 meV, on up to eight randomly shifted k-meshes.", "BoltzTraP2 interpolated the bands from 708 k-points that symmetry leaves distinct, and misses further points near the edges by about 1 meV. The crystal's lattice planes lie up to 14.5 Å apart, so each k-point near a band edge was put on a line of 16 across the zone, at right angles to those planes. As a check, the sums were repeated with lines of half as many, and with a Fourier series that is smoother from one line to the next, each time with other random shifts. That changes the given tables of Seebeck coefficients and conductivities by 5% or less, with a coefficient's size taken as at least 86 μV/K and at most 500. Any that it changes by over 5%, or doesn't give, is null, as is an axis's coefficient wherever its conductivity is. So is any mass or power factor that rests on one, or itself changes by over 10%, or whose best doping isn't settled. The values along an axis are null wherever it conducts under 2% as well as the best, since the fit's errors of a few meV can exceed the bands' own dispersion along it.", "The values without an axis are for grains of all orientations side by side. In so low a symmetry the axes are the conductivity's principal ones, which are found anew at each doping and temperature. It can conduct under 5% as well along the third as it does at best, so the coefficient there is of little use.", "The remaining notes are on the crystal's structure and ground state.", "Its volume ends 7% smaller than in the measured structure from which it began. The calculation leaves out thermal and zero-point expansion."]}, "run_times": {"this_property": ["r²SCAN single point, 2 runs (30 atoms): 8 s (30 k-points) and 19 s (120 k-points) on 16 vCPUs (AMD EPYC).", "r²SCAN single point with band energies, 2 runs (30 atoms, 30 k-points): 10 s (bands at 7 k-points) and 13 s (bands at 78 k-points) on 16 vCPUs (AMD EPYC).", "r²SCAN+SOC single point with band energies, 3 runs (30 atoms, 30 k-points): from 15 s (bands at 7 k-points) to 1.9 min (bands at 82 k-points) on 16 vCPUs, summing to 3.5 min.", "Gaussian-process model of a hybrid's correction to the bands, 3 runs: 1 to 2 s each on 4 vCPUs (AMD EPYC), summing to 5 s.", "HSE06+SOC single point with band energies, 3 runs (30 atoms, 12 k-points, light settings): from 71 s (bands at 9 k-points) to 2.5 min (bands at 12 k-points) on 32 vCPUs (Intel Xeon), summing to 6.0 min.", "r²SCAN+SOC single point with band energies, 6 runs (30 atoms, 30 k-points): from 64 s (bands at 99 k-points) to 3.0 min (bands at 100 k-points) on 16 vCPUs (Intel Xeon), summing to 11 min.", "BoltzTraP2, band interpolation and Boltzmann transport, 3 runs (30 atoms, 4 bands): from 7 s (356 irreducible k-points) to 27 s (708 irreducible k-points) on 4 vCPUs (AMD EPYC), summing to 58 s.", "Together these used 7.4 vCPU-hours."]}}